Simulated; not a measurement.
{"formula": "BaCu2S2", "space_group": "Pnma", "property": "Seebeck coefficient against doping and temperature", "of": {"carriers": "electrons"}, "method": {"name": "Boltzmann equation at a constant relaxation time, on r²SCAN's bands with spin–orbit coupling", "program": "The DFT code and BoltzTraP2 26.3.1", "known_error": "In our only tests with gaps over 1 eV in r²SCAN, on three oxides and TiCoSb, whose gaps reach 2.2 eV, it fell short of all 14 measured coefficients, typically by a third. Our checks add no k-points between the lines that a note describes, so a value can occasionally be off by several times what they show, above all where many bands cross near an edge, as in a supercell."}, "notes": ["Each mass is that of one parabolic band with as many electrons and the same conductivity or Seebeck coefficient.", "While one sign of carrier conducts, the coefficient depends on how the relaxation time changes with energy, and not on its length. The second set of values has scattering in proportion to the density of states, which in doped crystals missed measurements by more, nearly always falling short, and sometimes had the wrong sign.", "The highest power factor is sought among the dopings of 10¹⁷ to 10²¹ per cm³ that give the coefficient the carriers' own sign, and leave the Fermi level within 0.5 eV of the gap.", "Doping only moves the Fermi level in the static crystal's bands, which is crude at 10²¹ per cm³. Phonon drag and polarons are left out, and whether the crystal can be so doped or so heated isn't calculated.", "The remaining notes are on the crystal's structure and ground state.", "A real form can lie above another if it is made at high pressure or temperature. DFT can also misrank two forms, as r²SCAN puts rutile above anatase, and hcp Co above bcc.", "r²SCAN puts Cu's and Ag's filled d levels too high, so such a compound's gap is typically 0.6 to 1.1 eV too narrow, and can close."], "caution": "Some of these results are doubtful; see the notes after them.", "structure": {"cell": {"a": 9.238, "b": 4.026, "c": 10.356}, "sites": [["Ba", "4c", 0.2394, 0.25, 0.1759], ["Cu", "4c", 0.0567, 0.25, 0.8858], ["Cu", "4c", 0.0828, 0.25, 0.4561], ["S", "4c", 0.3433, 0.25, 0.4586], ["S", "4c", 0.4814, 0.25, 0.8332]], "relaxed_in": "r²SCAN", "starting_structure": "a measured one from the Crystallography Open Database"}, "values": {"net_doping_per_cm3": [1e+18, 1e+19, 1e+20, 1e+21], "seebeck_coefficient_microvolt_per_K": {"300 K": [-561, -364, -175, -35], "600 K": [-639, -440, -245, -66], "900 K": [-675, -479, -282, -92]}, "seebeck_coefficient_with_scattering_by_density_of_states_microvolt_per_K": {"300 K": [-521, -326, -148, -31], "600 K": [-612, -414, -222, -57], "900 K": [-653, -458, -262, -78]}, "seebeck_coefficient_by_axis_microvolt_per_K": {"a": {"300 K": [-557, -360, -180, -34], "600 K": [-646, -448, -254, -60], "900 K": [-679, -483, -284, -83]}, "b": {"300 K": [-565, -367, -176, -36], "600 K": [-639, -441, -245, -68], "900 K": [-676, -480, -282, -94]}, "c": {"300 K": [-529, -333, -154, -23], "600 K": [-610, -412, -218, -48], "900 K": [-643, -455, -259, -92]}}, "conductivity_over_relaxation_time_1e18_per_ohm_m_s": {"300 K": [0.038, 0.38, 3.7, 35], "600 K": [0.037, 0.37, 3.6, 34], "900 K": [0.036, 0.36, 3.5, 33]}, "conductivity_over_relaxation_time_by_axis_1e18_per_ohm_m_s": {"a": {"300 K": [0.018, 0.18, 1.7, 20], "600 K": [0.018, 0.18, 1.8, 18], "900 K": [0.018, 0.18, 1.8, 17]}, "b": {"300 K": [0.087, 0.87, 8.7, 82], "600 K": [0.086, 0.86, 8.5, 80], "900 K": [0.084, 0.83, 8.3, 77]}, "c": {"300 K": [0.0082, 0.081, 0.69, 4.2], "600 K": [0.0063, 0.063, 0.59, 4.0], "900 K": [0.0054, 0.054, 0.52, 3.9]}}, "undoped_seebeck_coefficient_microvolt_per_K": {"600 K": -215, "900 K": -250}, "undoped_seebeck_coefficient_with_scattering_by_density_of_states_microvolt_per_K": {"600 K": 128, "900 K": -140}, "undoped_seebeck_coefficient_by_axis_microvolt_per_K": {"a": {"600 K": -328, "900 K": -341}, "b": {"600 K": -328, "900 K": -347}, "c": {"600 K": 606, "900 K": 458}}, "undoped_conductivity_over_relaxation_time_1e18_per_ohm_m_s": {"600 K": 2e-05, "900 K": 0.0025}, "undoped_conductivity_over_relaxation_time_by_axis_1e18_per_ohm_m_s": {"a": {"600 K": 9e-06, "900 K": 0.0012}, "b": {"600 K": 4.3e-05, "900 K": 0.0055}, "c": {"600 K": 7.1e-06, "900 K": 0.0009}}, "undoped_carriers_of_each_sign_per_cm3": {"600 K": 310000000000000.0, "900 K": 4.5e+16}, "fermi_level_above_the_conduction_band_bottom_eV": {"300 K": [-0.1, -0.04, 0.03, 0.23], "600 K": [-0.26, -0.14, -0.01, 0.23], "900 K": [-0.43, -0.25, -0.07, 0.22]}, "conductivity_mass_in_electron_masses": {"300 K": [0.74, 0.75, 0.76, 0.8], "600 K": [0.77, 0.77, 0.77, 0.82], "900 K": [0.79, 0.79, 0.8, 0.86]}, "seebeck_mass_in_electron_masses": {"300 K": [1.7, 1.7, 1.7, 1.2], "600 K": [1.5, 1.5, 1.5, 1.1], "900 K": [1.4, 1.4, 1.4, 1.1]}, "highest_power_factor_over_relaxation_time_1e10_W_per_m_K2_s": {"300 K": 12, "600 K": 26, "900 K": 38}, "doping_at_that_power_factor_per_cm3": {"300 K": 2e+20, "600 K": 3e+20, "900 K": 4e+20}, "seebeck_coefficient_at_that_power_factor_microvolt_per_K": {"300 K": -144, "600 K": -160, "900 K": -172}, "gap_of_these_bands_eV": 1.33}, "ground_state": {"method": "r²SCAN", "program": "dft", "energy_above_hull_meV_per_atom": 9, "magnetic_order": "none"}, "notes_on_the_results": {"notes": ["The bands have a gap of 1.33 eV, against a gap of 1.33 eV without spin–orbit coupling.", "Within 0.3 eV of their bottom, the conduction bands have minima at a point near k = (0.12, 0, 0) (2 valleys) and at Γ (one valley, 0.06 eV higher). Here k is in the reciprocal axes of the conventional cell. Valleys with a barrier of under 15 meV between them count as one. Where two bands cross, the interpolation can make the crossing look like a valley.", "The sums count the calculated bands' states within 1.2 eV of the band edges, with BoltzTraP2's limit on the Fermi function's argument (fd._FD_XMAX) set to 60. For the second set, our script finds the mean squared velocity at each energy in bins of 0.005 meV, on up to eight randomly shifted k-meshes.", "BoltzTraP2 interpolated the bands from 290 k-points that symmetry leaves distinct, and misses further points near the edges by about 1 meV. The crystal's lattice planes lie up to 10.4 Å apart, so each k-point near a band edge was put on a line of 12 across the zone, at right angles to those planes. As a check, the sums were repeated with lines of half as many, and with a Fourier series that is smoother from one line to the next, each time with other random shifts. That changes the given tables of Seebeck coefficients and conductivities by 5% or less, with a coefficient's size taken as at least 86 μV/K and at most 500.", "The undoped values hang on the gap, and the coefficient above all on the assumption that electrons and holes have the same relaxation time. At 600 K the two sets disagree even in its sign, so the bands alone don't settle it. At 600 and 900 K they hold only for a perfect crystal, since a real one's defects can outnumber so few carriers. At 300 K so few carriers cross the gap that they aren't given.", "The values without an axis are for grains of all orientations side by side. It can conduct under 5% as well along c as it does at best, so the coefficient there is of little use, and a few carriers of the other sign can set it.", "The remaining notes are on the crystal's structure and ground state.", "The crystal lies 9 meV per atom above another structure of this formula, one from our own calculations in space group P2_1/c."]}, "run_times": {"this_property": ["r²SCAN+SOC single point with band energies, 3 runs (20 atoms, 24 k-points): from 31 s (bands at 28 k-points) to 1.7 min (bands at 119 k-points) on 16 vCPUs (AMD EPYC), summing to 3.0 min.", "r²SCAN+SOC single point with band energies (20 atoms, 24 k-points, bands at 111 k-points): 3.3 min on 16 vCPUs (Intel Xeon).", "BoltzTraP2, band interpolation and Boltzmann transport, 3 runs (20 atoms, 18 bands): from 19 s to 22 s (both of those: 290 irreducible k-points) on 4 vCPUs (Intel Xeon), summing to 62 s.", "BoltzTraP2, band interpolation and search for valleys (20 atoms, 18 bands, 185 irreducible k-points): 2 s on 4 vCPUs (AMD EPYC).", "Together these used 1.8 vCPU-hours."]}}